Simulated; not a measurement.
{"formula": "FeGe", "space_group": "P2_13", "property": "relaxed structure and ground state", "method": {"name": "rVV10", "program": "VASP 6.6.1", "in_general": "The crystal is relaxed with density functional theory in VASP, a plane-wave PAW code, using rVV10, a nonlocal van der Waals functional, with spin. DFT starts from a learned potential's guess (PET-MAD or PET-OMat) where that lies near the starting structure, and from the starting structure too where the guess goes far. A few collinear magnetic orders are tried wherever a moment survives, and the relaxation keeps the starting symmetry unless such an order lowers it. All this is at 0 K, for perfectly ordered crystals, without zero-point energy, spin–orbit coupling or a Hubbard U. VASP gives the energies, forces and stresses, and our own optimiser moves the atoms and the cell, with the stress corrected for the finite cutoff.", "caveats": ["This functional's exchange is a GGA's, which makes a magnetic insulator's gap far too narrow, or closes it. In our test rev-vdW-DF2 gave NiCl₂ 1.0 eV, where HSE06 gave 4.2."]}, "notes": ["This functional's exchange is a GGA's, which makes a magnetic insulator's gap far too narrow, or closes it. In our test rev-vdW-DF2 gave NiCl₂ 1.0 eV, where HSE06 gave 4.2."], "structure": {"cell": {"a": 4.698}, "sites": [["Fe", "4a", 0.1152, 0.1152, 0.1152], ["Ge", "4a", 0.4083, 0.4083, 0.4083]], "relaxed_in": "rVV10", "starting_structure": "a measured one from the Crystallography Open Database", "before_relaxation": {"space_group": "P2_13", "cell": {"a": 4.689}, "sites": [["Fe", "4a", 0.115, 0.115, 0.115], ["Ge", "4a", 0.408, 0.408, 0.408]]}}, "values": {"volume_Å3_per_atom": 12.96, "density_g_per_cm3": 8.23, "formation_energy_eV_per_atom": 0.0, "band_gap_eV": 0.0, "magnetic_order": "ferromagnetic", "net_spin_moment_μB_per_formula_unit": 1.04, "largest_atomic_spin_moment_μB": 1.15}, "measured": ["Measured at an unlisted temperature: a = 4.689 Å (Lebech et al., Journal of Physics: Condensed Matter 1, 6105, 1989; COD 1524803). The relaxed volume is 0.6% larger. In the measured cell, the relaxed fractional coordinates put every atom within 0.01 Å of its measured place."], "notes_on_the_results": {"notes": ["Relaxed FeGe: space group P2_13, 8 atoms in the primitive cell, 12.96 Å³ per atom, 8.23 g/cm³", "Neighbours: Fe has 7 Ge (1 at 2.38, 3 at 2.44 and 3 at 2.65 Å) and 6 Fe at 2.88 Å. Ge has 7 Fe (1 at 2.38, 3 at 2.44 and 3 at 2.65 Å). The shortest Ge–Ge distance is 2.91 Å.", "Formation energy: 0.000 eV per atom, from ferromagnetic bcc Fe (space group Im-3m) and Ge (space group Fd-3m).", "Magnetism: ferromagnetic, with a net moment of 1.04 μB per formula unit (μ₀M = 0.470 T). The moments within atomic spheres, whose radii are about 0.4 of each atom's shortest bond and so grow with it, are Fe 1.15, Ge −0.05 μB.", "This is the lowest state found from 14 collinear starts. On the structure relaxed from parallel spins, rougher runs with fewer k-points give the states these energies in meV per Fe, by the share of Fe–Fe pairs that are opposed: parallel, 0; 1/3 at 2.88 Å and 1/3 at 4.49 Å, +24; 1/3 at 2.88 Å and 2/3 at 4.49 Å, +28; 2/3 at 2.88 Å and 2/3 at 4.49 Å (0.7 μB on Fe), +41. With each relaxed and with the full k-points, the best other state lies 15.4 meV per Fe higher. The list leaves out further states, from +47 up.", "Band gap (rVV10): none, so it is a metal. The density of states at the Fermi level, averaged over about 0.1 eV, is 0.85 per eV per atom. Its spin polarisation is 81%, in favour of the minority spin."]}, "run_times": {"this_calculation": ["VASP, rVV10 single point, 9 runs (8 atoms): from 29 s (250 k-points, light settings) to 2.7 min (250 k-points, spin-polarised, light settings) on 16 vCPUs, summing to 13 min.", "VASP, rVV10 single point, 11 runs (16 atoms, spin-polarised): from 4.8 min (5×5×5 k-mesh, light settings) to 59 min (128 k-points, light settings) on 32 vCPUs, summing to 2.4 h.", "The learned potential PET-OMat, finite-difference Hessian to precondition DFT's relaxation, 7 runs: from 6 s to 17 s (both of those: 16 atoms) on 4 vCPUs, summing to 69 s.", "VASP, rVV10 relaxation, 2 runs (8 atoms, 250 k-points): 3.4 min (4 steps) and 4.5 min (spin-polarised, 3 steps) on 16 vCPUs.", "VASP, rVV10 relaxation, 5 runs (16 atoms): from 4.9 min (4×4×4 k-mesh, 3 steps) to 1.9 h (5×5×5 k-mesh, spin-polarised, 10 steps) on 32 vCPUs (Intel Xeon), summing to 4.2 h.", "VASP, rVV10 single point with band energies (8 atoms, 432 k-points, bands at 69 k-points, spin-polarised): 3.1 min on 16 vCPUs (AMD EPYC).", "Together these used 220 vCPU-hours."]}}